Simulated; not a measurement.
{"fragment": "RuF4", "formula": "RuF4", "covered_by": "C*, 8 in the cell, or 7.4 a nm²", "face": "RuAl(100)", "about": "Part of a network of reactions for the thermal atomic layer deposition of RuAl on itself. The slab was cut from the crystal at rev-vdW-DF2's lattice (a = 2.993 Å), and is 8.8 Å thick, with its lowest 57% of atoms held and Al outermost. In rev-vdW-DF2 it had the lowest surface energy of 8 endings of 5 low-index faces that aren't polar, each in its smallest cell, at chemical potentials midway between those of the film's equilibria with its two neighbouring solids. In rev-vdW-DF2's tests of this slab with Cl, CO and an adatom, a finer k-mesh than the energies' moved an energy of adsorption by up to 0.02 eV (0.9%), a wider cell (where the site was the same) by 0.02 eV (0.9%), and more held layers by 0.02 eV (1.2%), where the percentages are of those energies' mean size.", "method": "Plane-wave PAW DFT in our DFT code. rev-vdW-DF2 made the structures and vibrations, from starts that learned potentials proposed, and r²SCAN+rVV10, optB88-vdW and RPBE are single points on those structures. optB88-vdW is close kin to rev-vdW-DF2, so their agreement shows little. RPBE has no dispersion, so it binds large fragments too weakly, to the slab and to each other. A star marks what is adsorbed. Energies are electronic, with no zero-point energy unless they say so. PET-MAD ran with D3 dispersion. The slab is Al48Ru36, with its lowest 48 atoms held, in a cell of 1.07 nm² by 25 Å, with a dipole correction. Its k-mesh is 2×2 shifted for structures and 3×3 for energies, which are extrapolated from a Gaussian smearing of 0.2 eV. Each energy had a search for lower electronic states. rev-vdW-DF2's also tested for a magnet, and the other methods have spin only where it found one. In a bond or a structure the slab's atoms are marked (s) and the layer's (l), and z is from the slab's highest atom under the layer alone. Atoms count as bonded within 1.22 times the sum of their covalent radii plus 0.1 Å, and hollows of different stacking aren't told apart. Wavenumbers are with the slab held still, so by the reduced mass the stretch of a bond to one of its atoms is too low, by up to about half where that atom is much the lighter. The layer is held still too, so the stretch of a heavy atom's bond to one of its light atoms can be several times too low. The layer's copies are spectators, and whatever the equation names is added to them. Every structure has that same count, which stay whole on the slab but are arranged anew, and its energy is taken against the layer alone, as its own search arranged it, which needn't be the lowest way. What is added can squeeze the spectators into the rest of a small cell, which can cost more than on a wide face at this coverage. Only a metal atom that is added, bare or in a complex, may bond to spectators, and not if one of its ligands is their like. Any other bond to one counts as another species, and so as another step. Whether such a layer would form, or last at a process's temperature, isn't tested here.", "the_layer_alone_in_rev-vdW-DF2": {"copies_by_their_bonds": {"C to 4 Al and 1 Ru": 3, "C to 2 Al and 2 Ru": 3, "C to 3 Al and 1 Ru": 2}, "it_rebuilds_the_face": "It moves atoms of the slab by up to about 1.1 Å."}, "known_errors": ["Against 9 binding energies of H, O and small molecules on Ru, Rh and Ir, derived from measurements, the mean absolute error was 0.33 eV (29% of the mean size) in rev-vdW-DF2, 0.49 (43%) in r²SCAN+rVV10, 0.33 (29%) in optB88-vdW and 0.29 (25%) in RPBE. In rev-vdW-DF2, all of them were too strong. RPBE's error is mostly that of NH₃ and two alkanes, which it binds too weakly or not at all. In rev-vdW-DF2, 7 differences between them of over 0.2 eV (0.61 on average) were 25% off, and 100% had the right sign. So rev-vdW-DF2 missed our pass mark (0.2 eV and 25%, with differences under 50% off and 85% right in sign). Trends between faces are barely tested. No measured case had a halogen, a precursor or a large ligand, or was on Mo or a compound.", "In all 26 whole reactions that were checked against tabulated enthalpies (of metal halides, carbonyls and RuO₄), all four methods put the way from the gaseous precursor to the film too far uphill, by a mean 1.6 to 1.9 eV a molecule (47% to 57% of the mean size). Their spread doesn't show this error, and how it's shared among the steps is unknown.", "That check is of clean faces. Among spectators only two values were checked, water's binding among O on Ru and CO's barrier to burning among O on Rh (with 0.44 of a layer, against the measured 0.5), and the mean absolute error was 0.18 eV (20% of the mean size) in rev-vdW-DF2, 0.33 (37%) in r²SCAN+rVV10, 0.18 (21%) in optB88-vdW and 0.27 (30%) in RPBE. These are too few for a pass.", "A lower arrangement may exist. A fragment that is no step's reactant has seldom had such a start.", "Of 161 random states and tops on covered faces, a search twice as long from another seed found one lower by over 0.1 eV for 29 (18%), by 1.12 eV at most, and only a higher one for 25. It found one for 1 of the 2 that had none.", "In 14 random cases with no spin in the narrower cells, VASP's r²SCAN+rVV10 gave the saddles' heights over their two ends within 0.008 eV of this program's on average (1.0% of their mean size), and 0.04 eV at worst."], "search": "The learned potential PET-MAD relaxed 68 starts, and then 32 changes to the lowest. Some were set aside, as two spectators came within bonding distance (14 starts); it broke up (8 starts); one of the slab's atoms left its site (2 starts). Another learned potential relaxed the lowest again. DFT relaxed 4 of the proposed structures. The given state is from one that was taken from the path of a step.", "reaction": "RuF4(g) → RuF4*", "its_energy_eV": {"covered": {"rev-vdW-DF2": -7.97, "r²SCAN+rVV10": -8.27, "optB88-vdW": -8.23, "RPBE": -6.56, "range": "1.71 eV, 22% of their mean size (0.30 eV without RPBE)", "signs": "agree"}, "clean": {"rev-vdW-DF2": -8.38, "r²SCAN+rVV10": -8.49, "optB88-vdW": -8.62, "RPBE": -7.14}}, "rise_from_the_clean_face_eV": {"rev-vdW-DF2": 0.42, "r²SCAN+rVV10": 0.23, "optB88-vdW": 0.39, "RPBE": 0.58, "range": "0.35 eV, 86% of their mean size (0.19 eV without RPBE)", "signs": "agree"}, "in_rev-vdW-DF2": {"bonded": "Ru to 4 Al; F to 1 Al (×4)", "bonded_on_the_clean_face": "Ru to 4 Al and 1 Ru; F to 1 Al (×4)", "bonds_to_the_slab_Å": {"Ru1–Al(s)": [2.64, 2.67, 2.72, 2.8], "F2–Al(s)": [1.75], "F3–Al(s)": [1.81], "F4–Al(s)": [1.77], "F5–Al(s)": [1.79]}, "own_bonds_Å": {"Ru1–F2": 2.09, "Ru1–F3": 2.13, "Ru1–F4": 2.12, "Ru1–F5": 2.1}, "bader_charge_e": -2.99, "bader_charges_e": {"Ru1": 0.28, "F2": -0.8, "F3": -0.83, "F4": -0.83, "F5": -0.82}, "work_function_eV": {"the_layer_alone": 4.27, "with_it": 4.9}, "to_the_nearest_spectators_Å": ["F2–C(l) 3.06", "F4–C(l) 3.48", "Ru1–C(l) 3.63"], "structure_Å": "Ru1 0.00 0.00 1.20; F2 1.89 0.46 1.95; F3 0.14 -2.13 1.28; F4 -2.07 -0.40 1.02; F5 -0.21 2.09 1.17; Al(s) -1.73 -0.62 -0.70; Al(s) -0.13 2.02 -0.62; Al(s) 2.54 0.04 0.38; Al(s) 0.90 -2.15 -0.36; C(l) 4.38 0.86 0.21; C(l) -4.57 -2.17 -0.63; C(l) 2.87 -1.93 0.10"}, "doubts": ["Some of these results are doubtful; see the notes after them."], "notes_on_the_results": {"doubts": ["RuF4*, with the layer, moves an atom of the slab by about 1.31 Å, so it doesn't simply lie on the face as that was cut."]}, "run_times": ["a search for a fragment's layers with the learned potential PET-MAD (98 atoms): 721 s on 16 vCPUs (AMD EPYC).", "anneals by molecular dynamics, and relaxations with a learned potential, and not DFT (92 atoms): 90 s on one shared H100.", "relaxations with a learned potential, and not DFT, 2 runs (92 to 97 atoms): 1 to 2 s each on one shared H100.", "rev-vdW-DF2 relaxation of a slab in our DFT code, 9 runs (92 to 97 atoms): 50 to 281 s each on 16 vCPUs (AMD EPYC, Intel Xeon).", "rev-vdW-DF2 single point on a slab in our DFT code, with a search for lower electronic states, 6 runs (92 to 97 atoms): 35 to 520 s each on 16 vCPUs (AMD EPYC, Intel Xeon).", "a search for a fragment's poses with the learned potential PET-MAD (89 atoms): 409 s on 16 vCPUs (AMD EPYC).", "a search for a fragment's poses among spectators with the learned potential PET-MAD (97 atoms): 424 s on 16 vCPUs (Intel Xeon).", "r²SCAN+rVV10 single point on a slab in our DFT code, with a search for lower electronic states, 3 runs (92 to 97 atoms): 132 to 176 s each on 16 vCPUs (AMD EPYC, Intel Xeon).", "optB88-vdW single point on a slab in our DFT code, with a search for lower electronic states, 3 runs (92 to 97 atoms): 33 to 59 s each on 16 vCPUs (AMD EPYC, Intel Xeon).", "RPBE single point on a slab in our DFT code, with a search for lower electronic states, 3 runs (92 to 97 atoms): 44 to 60 s each on 16 vCPUs (Intel Xeon).", "rev-vdW-DF2 force constants of an adsorbate by finite differences in our DFT code (97 atoms): 401 s on 16 vCPUs (AMD EPYC)."]}